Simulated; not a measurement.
{"formula": "Ba2HfSe4", "space_group": "P2_1/m", "property": "spin–orbit splittings at the band edges", "method": {"name": "r²SCAN with spin–orbit coupling", "program": "dft", "known_error": "In our tests on 11 semiconductors with no atom heavier than tellurium, r²SCAN's split-off energies were typically 5% under the measured ones (in Carrier and Wei, arXiv:cond-mat/0403409), while its gaps are usually too narrow, and its spin splittings have had only one test against measurement (Sakano et al., arXiv:1205.3005)."}, "notes": ["The bands, and so the gap, were made self-consistent with spin–orbit coupling, with no atom moved.", "The crystal has an inversion, which with time reversal keeps every level twofold, so no band's spins are split.", "Coordinates of k are in the reciprocal axes of the conventional cell.", "The remaining notes are on the crystal's structure and ground state.", "The gap in r²SCAN+rVV10 is typically 20 to 30% too narrow, by our tests."], "caution": "The crystal's structure or ground state is in some doubt; see the notes after the results.", "structure": {"cell": {"a": 7.367, "b": 7.2, "c": 9.176, "beta": 108.83}, "sites": [["Ba", "2e", 0.212, 0.25, 0.0484], ["Ba", "2e", 0.2752, 0.25, 0.5697], ["Hf", "2e", 0.7747, 0.25, 0.2019], ["Se", "2e", 0.5729, 0.25, 0.3737], ["Se", "2e", 0.5978, 0.25, 0.9204], ["Se", "4f", -0.0067, 0.0111, 0.7336]], "relaxed_in": "r²SCAN+rVV10", "starting_structure": "a calculated one from the Alexandria database"}, "values": {"r²SCAN_gap_without_the_coupling_eV": 2.47, "r²SCAN_gap_with_the_coupling_eV": 2.45, "valence_top_at": "zone-boundary point k = (0.5, 0, 0)", "conduction_bottom_at": "zone-boundary point k = (0.5, 0, 0)", "valence_spin_splitting_meV": 0, "valence_spin_splitting_coefficient_α_eV_Å": 0, "conduction_spin_splitting_meV": 0, "conduction_spin_splitting_coefficient_α_eV_Å": 0}, "ground_state": {"method": "r²SCAN+rVV10", "program": "dft", "energy_above_hull_meV_per_atom": 86, "magnetic_order": "none"}, "notes_on_the_results": {"notes": ["Without the coupling, neither edge is a threefold level that lies clear of the other bands, so no split-off energy is given.", "The remaining notes are on the crystal's structure and ground state.", "Another structure of this formula, one built by analogy with a form of Ba₂HfS₄, in space group I4/mmm, lies 46 meV per atom below the crystal."]}, "run_times": {"this_property": ["r²SCAN single point (14 atoms, 24 k-points): 20 s on 4 vCPUs (Intel Xeon).", "r²SCAN single point (14 atoms, 90 k-points): 13 s on 16 vCPUs (Intel Xeon).", "r²SCAN single point with band energies, 2 runs (14 atoms, 24 k-points): 16 s (bands at 39 k-points) and 22 s (bands at 76 k-points) on 16 vCPUs (Intel Xeon).", "r²SCAN+SOC single point with band energies (14 atoms, 24 k-points, with a search for the band edges over many further k-points): 33 s on 16 vCPUs (Intel Xeon).", "Together these used 24 vCPU-minutes."]}}